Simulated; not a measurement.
{"fragment": "Ta(HI)NI", "formula": "TaHNI2", "face": "ε-TaN(10-11)", "about": "Part of a network of reactions for the thermal atomic layer deposition of TaN on itself. The slab was cut from the crystal at rev-vdW-DF2's lattice (a = 5.210, c = 2.913 Å), and is 9.2 Å thick, with its lowest 58% of atoms held and N outermost. In rev-vdW-DF2 it had the lowest surface energy of 12 endings with the film's own formula, of 4 low-index faces that aren't polar, each in its smallest cell. In rev-vdW-DF2's tests of this slab with Cl, CO and an adatom, a finer k-mesh than the energies' moved an energy of adsorption by up to 0.02 eV (0.7%), a wider cell (where the site was the same) by 0.006 eV (0.3%), and more held layers by 0.03 eV (1.1%), where the percentages are of those energies' mean size. Vibrations are taken on a rigid slab, so by the reduced mass the stretch of a bond to one of its N, other than H's, can be a quarter or more too low. The film is taken to be this form of the crystal, though it may grow in another, or be amorphous.", "method": "Plane-wave PAW DFT. rev-vdW-DF2 made the structures and vibrations, from starts that learned potentials proposed, and r²SCAN+rVV10, optB88-vdW and RPBE are single points on those structures. optB88-vdW is close kin to rev-vdW-DF2, so their agreement shows little, and RPBE has no dispersion, so it binds large fragments too weakly. A star marks what is adsorbed. Each fragment is alone in its cell on a clean face, where a film that grows is crowded and rough. Energies are electronic, with no zero-point energy unless they say so. The slab is Ta48N48, with its lowest 56 atoms held, in a cell of 1.12 nm² by 27.5 Å, with a dipole correction. Its k-mesh is 2×2 shifted for structures and 3×3 shifted for energies, which are extrapolated from a Gaussian smearing of 0.2 eV. Each energy had a search for lower electronic states. rev-vdW-DF2's also tested for a magnet, and the other methods have spin only where it found one. Free molecules and solids were relaxed in rev-vdW-DF2 too, in cells and meshes of their own, and each method has one cutoff for them and the slab. Atoms count as bonded within 1.22 times the sum of their covalent radii plus 0.1 Å, and hollows of different stacking aren't told apart. Wavenumbers are with the slab held still, so by the reduced mass the stretch of a bond to one of its atoms is too low, by up to about half where that atom is much the lighter.", "search": "The learned potential PET-MAD relaxed 112 starts, which were made by docking it at random sites. It then tried 64 changes to the lowest. Another learned potential relaxed 144 more starts. DFT relaxed 5 of the proposed structures.", "known_errors": ["Against 9 binding energies of H, O and small molecules on Ru, Rh and Ir, derived from measurements, the mean absolute error was 0.33 eV (29% of the mean size) in rev-vdW-DF2, 0.49 (43%) in r²SCAN+rVV10, 0.33 (29%) in optB88-vdW and 0.29 (25%) in RPBE. In rev-vdW-DF2, all of them were too strong. RPBE's error is mostly that of NH₃ and two alkanes, which it binds too weakly or not at all. In rev-vdW-DF2, 7 differences between them of over 0.2 eV (0.61 on average) were 25% off, and 100% had the right sign. So rev-vdW-DF2 missed our pass mark (0.2 eV and 25%, with differences under 50% off and 85% right in sign). Trends between faces are barely tested. No measured case had a halogen, a precursor or a large ligand, or was on Mo or a compound.", "In all 26 whole reactions that were checked against tabulated enthalpies (of metal halides, carbonyls and RuO₄), all four methods put the way from the gaseous precursor to the film too far uphill, by a mean 1.6 to 1.9 eV a molecule (47% to 57% of the mean size). Their spread doesn't show this error, and how it's shared among the steps is unknown.", "A random 75 early fragments were searched again, about three times as hard and from another seed. In rev-vdW-DF2 that found a state over 0.1 eV lower (3% of a mean formation energy) in 6 of them, by at most 0.8 eV. The larger ones among them had had about 50 to 65 starts on PET-MAD, where later ones have 112."], "first_starts_that_became_something_else_on_PET-MAD": {"TaNI2* + H*": 54, "TaNI* + H* + I*": 22, "TaHNI2*": 6, "TaNI* + HI*": 6, "others": 6}, "formation_energy_eV": {"reaction": "Ta(solid) + 2 HI(g) + NH3(g) → Ta(HI)NI* + 2 H2(g)", "rev-vdW-DF2": -3.87, "r²SCAN+rVV10": -4.17, "optB88-vdW": -4.17, "RPBE": -2.6, "range": "1.57 eV, 42% of their mean size (0.30 eV without RPBE)", "signs": "agree"}, "in_rev-vdW-DF2": {"bonded": "Ta to 1 N and 4 Ta; I to 1 Ta; N to 2 Ta", "bonds_to_the_slab_Å": {"Ta1–N(s)": [2.19], "Ta1–Ta(s)": [2.72, 2.86, 3.16, 3.17], "I4–Ta(s)": [2.9], "N5–Ta(s)": [2.08, 2.21]}, "own_bonds_Å": {"Ta1–I2": 2.86, "I2–H3": 1.69, "Ta1–I4": 2.9, "Ta1–N5": 1.89}, "bader_charge_e": -0.83, "bader_charges_e": {"Ta1": 1.21, "I2": 0.01, "H3": -0.07, "I4": -0.52, "N5": -1.45}, "work_function_eV": {"clean": 4.28, "with_it": 4.1}, "d_band_centre_of_the_bonded_atoms_when_clean_eV": 0.9, "largest_move_of_a_slab_atom_Å": 0.25, "wavenumbers_cm-1": "24 28 38 58 77 106 134 144 162 259 329 386 495 727 1761", "poses_and_their_eV_above_it_on_the_structures_mesh": [["Ta to 1 N and 4 Ta; I to 1 Ta; N to 2 Ta", 0.0], ["Ta to 2 N and 4 Ta; I to 2 Ta; N to 2 Ta", 0.08], ["Ta to 2 N and 4 Ta; I to 1 Ta; N to 2 Ta", 0.23], ["Ta to 1 N and 4 Ta; I to 1 Ta; N to 2 Ta", 0.37]], "structure_Å": "Ta1 0.00 0.00 1.22; I2 2.31 0.79 2.72; H3 2.84 -0.34 3.85; I4 -0.85 -2.52 2.38; N5 -1.31 1.31 0.84; Ta(s) 0.98 0.24 -1.31; Ta(s) -2.48 0.27 -0.72; Ta(s) -0.41 -2.27 -0.47; Ta(s) -0.40 2.68 -0.43; N(s) 1.35 -1.31 0.08"}, "doubts": ["Some of these results are doubtful; see the notes after them."], "notes_on_the_results": {"doubts": ["In DFT 1 of its 5 starts didn't stay whole, and the lowest of those became TaHNI* + I*, so this minimum may be a high and short-lived one, whose energy is no guide to how strongly the face binds it."]}, "run_times": ["a search for a fragment's poses with the learned potential PET-MAD (101 atoms): 1,087 s on 16 vCPUs (Intel Xeon).", "relaxations with a learned potential, and not DFT (101 atoms): 30 s on one shared H100.", "rev-vdW-DF2 relaxation of a slab, 6 runs (96 to 101 atoms): 72 to 839 s each on 16 vCPUs (AMD EPYC, Intel Xeon).", "rev-vdW-DF2 single point on a slab, with a search for lower electronic states, 4 runs (96 to 101 atoms): 88 to 1,167 s each on 16 vCPUs (AMD EPYC, Intel Xeon).", "r²SCAN+rVV10 single point on a slab, with a search for lower electronic states, 2 runs (96 to 101 atoms): 280 to 286 s each on 16 vCPUs (AMD EPYC).", "optB88-vdW single point on a slab, with a search for lower electronic states, 2 runs (96 to 101 atoms): 99 to 127 s each on 16 vCPUs (AMD EPYC, Intel Xeon).", "RPBE single point on a slab, with a search for lower electronic states, 2 runs (96 to 101 atoms): 103 to 175 s each on 16 vCPUs (Intel Xeon).", "rev-vdW-DF2 force constants of an adsorbate by finite differences in the DFT code (101 atoms): 634 s on 16 vCPUs (AMD EPYC)."]}